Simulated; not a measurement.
{"formula": "GaAl2", "space_group": "Pnma", "property": "optical response and colour of a metal", "method": {"name": "r²SCAN", "program": "dft", "known_error": "In our tests on 21 metals, its reflectance near 633 nm missed the measured one by 4 percentage points in the median, but by 19 to 28 in copper, TiN and AuAl₂, and in an earlier test by 38 in VN."}, "notes": ["The spectrum is that of independent particles, without local fields or spin–orbit coupling. The free electrons' damping isn't calculated, but taken as 0.1 eV. The transitions between bands are smeared by 0.1 eV, and their lifetimes, which would smooth peaks and dips, are left out.", "A reflectance is a flat surface's at normal incidence, and the colour is that of its mirror reflection in daylight. They and ε are means over polarisations. The film is free-standing and has that mean ε, and the sunlight is AM1.5G. The sphere is far smaller than the wavelength, and a value for a range is a mean over photon energy. The dip is the lowest clear local minimum from 390 to 750 nm, and its place is only rough.", "The lowest plasmon is taken as the first energy at which ε₁ rises through zero with an ε₂ under 2, or under 5 if that zero is sharp. The strongest peak of energy loss can lie far higher. Over 8 eV ε₁ often grazes zero, so the plasmon can be many eV wide, and another zero could have counted. Its energy hasn't been tested against measurement."], "structure": {"cell": {"a": 5.765, "b": 3.914, "c": 8.65}, "sites": [["Ga", "4c", 0.13, 0.25, 0.0893], ["Al", "4c", 0.12, 0.25, 0.7497], ["Al", "4c", 0.1306, 0.25, 0.4203]], "relaxed_in": "r²SCAN", "starting_structure": "a calculated one from the Alexandria database"}, "values": {"unscreened_plasma_energy_of_free_electrons_eV": 11.24, "least_unscreened_plasma_energy_over_polarisations_eV": 11.02, "polarisation_of_plasmon_and_onset": "none, as they are those of the mean ε", "lowest_plasmon_eV": 15.03, "interband_onset_eV": null, "reflectance_percent": {"450 nm": 92, "550 nm": 91, "633 nm": 90, "650 nm": 90}, "permittivity_at_633_nm": {"ε1": -61, "ε2": 27}, "dip_in_reflectance": {"wavelength_nm": 740, "reflectance_percent": 88}, "interband_ε2": {"0.5 eV": 221, "0.75 eV": 77, "1 eV": 39, "1.25 eV": 38, "1.5 eV": 42, "2 eV": 24, "3 eV": 5.8, "5 eV": 1.1}, "plasmonic_quality_−ε1/ε2_at_633_nm": 2.2, "colour_CIELAB": {"L*": 96, "a*": 0, "b*": -1, "C*": 1}, "sunlight_absorbed_by_an_opaque_piece_percent": 8, "daylight_through_a_10_nm_film_percent": 7, "width_of_hyperbolic_range_eV": 0.0, "absorption_of_a_small_sphere_in_water_um2_per_um3": {"400 to 700 nm": 2.1, "700 to 1350 nm": 0.77}, "mean_interband_ε2_from_800_to_2500_nm": 68}, "ground_state": {"method": "r²SCAN", "program": "dft", "energy_above_hull_meV_per_atom": 66, "magnetic_order": "none"}, "notes_on_the_results": {"notes": ["The free electrons' plasma energy is 11.24 eV (11.5 along a, 11.2 along b and 11.0 along c). With the transitions between bands, the lowest plasmon lies at 15.03 eV, where the mean ε₁ rises through zero and ε₂, with the free electrons' part, is 0.04.", "The mean ε₂ of the transitions between bands is already over 1 at 0.3 eV, the lowest energy that is looked at, so no onset is given. A clear window, in which it stays under 1 just above the plasmon, is looked for only where the plasmon lies under 5 eV.", "At 633 nm, depending on the polarisation, it reflects 93% along a, 86% along b and 93% along c, a contrast of 7 points.", "The absorption of a small sphere of it in water has no strong, clear peak between 0.5 and 5 eV, but rises to 17 μm² per μm³ by 5 eV. The sphere's plasmon needs ε₁ near −3.5 and a small ε₂."]}, "run_times": {"this_property": ["r²SCAN single point with independent-particle optics (12 atoms, 320 k-points, 160-point k-mesh for the optics, 101 bands, k·p interpolation between the k-points): 4.3 min on 4 vCPUs (AMD EPYC)."]}}